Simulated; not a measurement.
{"formula": "Ce2AcPt4", "space_group": "Immm", "property": "Bader charges", "method": {"name": "r²SCAN, with Bader's analysis of the density", "program": "our DFT code", "known_error": "In our tests on over 100 crystals, our DFT code's and VASP's mean charges of an element differed by 0.01 e in the median, and by about 0.3 e at most, in perchlorates, where our DFT code's match a calculation with all the electrons."}, "notes": ["Sites are numbered by element in the order of the structure's list, and are given only where an element's atoms differ by 0.05 e or more.", "A Bader charge is not an oxidation state: in a salt it's usually smaller, and in an alloy it also counts how the atoms share the space.", "Our own script averages the atoms' charges, and gives any maximum of the density on a bond between two like atoms of a non-metal or metalloid to those atoms.", "Electrons between the atoms, as in an electride, count as an atom's unless the density has a maximum there.", "The values leave out spin–orbit coupling.", "The remaining notes are on the crystal's structure and ground state.", "r²SCAN leaves the 4f electron of trivalent Ce at the Fermi level, which can make an insulator a metal. A partly filled 4f shell has several states in r²SCAN, and a calculation can end in one that is up to 0.1 eV per atom above the lowest.", "r²SCAN can give a metal moments that are too large, or that the real one lacks, and can choose the wrong order."], "caution": "The crystal's structure or ground state is in some doubt; see the notes after the results.", "structure": {"cell": {"a": 4.008, "b": 4.289, "c": 19.654}, "sites": [["Ce", "4i", 0, 0, 0.3149], ["Ac", "2b", 0, 0.5, 0.5], ["Pt", "4i", 0, 0, 0.1633], ["Pt", "4j", 0.5, 0, 0.4311]], "relaxed_in": "r²SCAN", "starting_structure": "a calculated one from the Alexandria database"}, "values": {"mean_charges_e": {"Ce": 1.55, "Ac": 1.82, "Pt": -1.23}, "charges_of_unlike_sites_e": {"Pt1": -1.32, "Pt2": -1.14}, "mean_basin_volumes_Å3": {"Ce": 19.9, "Ac": 23.9, "Pt": 26.3}}, "ground_state": {"method": "r²SCAN", "program": "our DFT code", "energy_above_hull_meV_per_atom": 0, "magnetic_order": "antiferromagnetic", "kind_of_order_is_decided_in_this_method": false}, "notes_on_the_results": {"notes": ["The remaining notes are on the crystal's structure and ground state.", "The magnetic order is undecided, since the lowest states are too close to rank with confidence."]}, "run_times": {"this_property": ["Our DFT code, r²SCAN single point with Bader charges (14 atoms, 288 k-points, spin-polarised): 6.3 min on 16 vCPUs (Intel Xeon)."]}}